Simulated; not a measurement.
{"film": "amorphous HfO₂", "guest": "Ru", "charge": "0", "method": "Plane-wave PAW DFT in our DFT code, at Γ, in fixed periodic cells with one added atom of the guest. Many starts were proposed by a learned potential, and r²SCAN found every structure here, with a cutoff of 330 eV, coarse grids and a held total spin. Energies are single points at those structures, with a free spin and the program's search for lower electronic states, in r²SCAN, r²SCAN+rVV10 and PBEsol at 570 eV, and in HSE06 and DD-PBE0 at 510 eV. (The cutoffs are smooth, and the program's warnings quote their upper ends, 10% higher.) Another method may prefer another site, spin or path than r²SCAN's. DD-PBE0 is PBE0 with 1/ε∞ of exact exchange, here 0.23. A full shell with a wide gap was tested for a magnetic state only in r²SCAN. There is no spin–orbit coupling, and no thermal or zero-point term. A cell's highest filled and lowest empty Kohn–Sham levels are given where they lie at the guest, shifted for its images, which can put them outside the gap.", "cells": "The film is modelled by 6 periodic cells, with no surface, which were chosen from 12 for a low energy and a wide gap. First the learned potential PET-MAD-S 1.6 quenched them from the melt at a median rate of about 70 K/ps, with springs to keep hot anions from pairing. r²SCAN, in an earlier build of our DFT code, then aged each by keeping whichever of over 100 local disturbances lowered it, and r²SCAN+rVV10 relaxed it to zero stress. This record uses 4 of them.", "check_against_measurements": "This film and charge haven't been checked. In the method's main check, which it missed, singly charged ions' barriers in SiO₂ and As₂Se₃ were about a quarter too low. Six looser comparisons were from 56% too low to 31% too high, and four disputed or doubtful measurements were missed by factors of 2 to 9.", "known_errors": "Cells' barriers scatter by a median 21% of their mean. A missed chain leaves a barrier too high, and a missed site too low. Searched twice as hard from another seed, 11 barriers under 2.8 eV moved by a mean of 7% (37% at worst). Higher ones are usually too high: 11 moved by a mean of 12% (39% at worst), mostly downwards. The RPA, at r²SCAN's structures, differed from 113 full shells' barriers by a mean of 4%, and VASP's r²SCAN from 14 barriers by 1%. In cells four times as large, 9 barriers at charge +1 moved by a mean of 1.4%, and 3 other saddles weren't found again. Real films have rarer and deeper traps, and other defects, than a few small cells do.", "film_alone": {"atoms_in_a_cell": {"Hf": 36, "O": 72}, "density_g_per_cm3": 9.71, "r²SCAN_permittivity_at_Γ_as_a_median_of_three_cells": {"static": 19.0, "optical": 4.43}, "gap_at_Γ_eV": {"r²SCAN": 4.46, "r²SCAN+rVV10": 4.43, "PBEsol": 3.91, "HSE06": 5.57, "DD-PBE0": 6.14}}, "definitions": "A cell's barrier is the highest top on the lowest chain of hops found that takes the guest from its lowest site to a site at least 10 Å away, and counts from the lowest site. The search, in r²SCAN, pulled the guest from the low sites in many directions, ran elastic bands between some of them, converged the saddles that mattered, and relaxed to both sides of each. The other methods were run only at the first site and r²SCAN's one or two highest tops, so they can miss their own highest. It's that atom's own barrier, with no field and no other defect. The charge is the whole cell's, and the barrier has no correction for its images. The film's strain energy is that of its atoms as they stand, with the guest taken away, over the untouched film. Its lasting change compares the last site with the first, each emptied and relaxed. Two of the film's atoms count as bonded up to 0.33 Å over their covalent radii's sum, unless both are Si, Ge, B or P and they share two or more N, O or C neighbours. A bond is listed as broken or made only if their distance also changes by over 0.5 Å, and a metal's contacts with metals, Si or Ge aren't listed.", "this_charge's_mean_energy_over_the_stablest_at_mid-gap_eV": {"r²SCAN": 0.62, "HSE06": 1.16}, "mean_barrier_eV": {"r²SCAN": 3.17, "r²SCAN+rVV10": 3.18, "PBEsol": 3.02, "HSE06": 3.21, "DD-PBE0": 3.21}, "methods_spread_percent_of_r²SCAN's": 6, "methods_agree_on_the_cells'_order": true, "rates": {"about": "log₁₀ of the rate a second of such a move, from each method's mean barrier, with an assumed prefactor of 10¹³ a second, no field, and the film and the charge unchanged. An error of 0.2 eV is 1.5 powers of ten at 400 °C.", "100 °C": {"r²SCAN": -29.8, "r²SCAN+rVV10": -29.9, "PBEsol": -27.8, "HSE06": -30.4, "DD-PBE0": -30.4, "r²SCAN's_slowest_and_fastest_cells": [-34.9, -23.5]}, "400 °C": {"r²SCAN": -10.7, "r²SCAN+rVV10": -10.8, "PBEsol": -9.6, "HSE06": -11.0, "DD-PBE0": -11.0, "r²SCAN's_slowest_and_fastest_cells": [-13.5, -7.2]}}, "by_cell": {"cell 1": {"search": "12 paths that a learned potential proposed, 303 pulls and 30 bands met 151 sites and 52 converged saddles, in 12,043 force calls, of which the last 5,210 gained little or nothing.", "barrier_eV": {"r²SCAN": 3.13, "r²SCAN+rVV10": 3.15, "PBEsol": 3.18, "HSE06": 3.26, "DD-PBE0": 3.26}, "r²SCAN": {"lowest_site": {"film's_bonds_changed": "none", "neighbours_Å": "O 2.06, O 2.06, O 2.08, O 2.19, Hf 2.68, Hf 2.68", "guest's_Bader_charge_e": 0.21, "cell's_moment_μB": 0, "highest_filled_level": {"over_the_film's_valence_edge_eV": 2.24, "share_on_the_guest": 0.68}, "film's_strain_energy_eV": 0.87, "atoms_within_3.6_Å_of_the_guest_xyz": "O 1.41 -0.64 -1.36; O -1.04 0.26 -1.76; O 1.57 0.31 1.33; O -1.64 -0.10 1.44; Hf -0.23 -1.68 -2.03; Hf 0.14 -0.68 2.58; Hf -0.44 2.31 -1.29; Hf 2.49 -1.27 0.18; O 1.01 2.67 0.14; Hf -2.47 -1.89 0.73; O -1.43 -2.76 -0.72; O -0.22 1.43 2.88; O -0.79 -2.52 1.86; O 1.74 -2.10 2.01; O -1.86 2.83 0.45; O -3.35 -0.57 -0.54; Hf 1.54 2.35 2.15; Hf -2.39 1.62 2.09"}, "highest_top": {"distance_from_the_lowest_site_Å": 3.7, "film's_bonds_changed_since_then": {"broken": {"Hf–O": 5}, "made": {"Hf–O": 3}}, "neighbours_Å": "O 1.90, O 2.12, O 2.14, O 2.41, Hf 2.48, Hf 2.54, Hf 2.63", "guest's_Bader_charge_e": 0.28, "cell's_moment_μB": 0.0, "guest's_Hirshfeld_moment_μB": 0.08, "highest_filled_level": {"over_the_film's_valence_edge_eV": 1.86, "share_on_the_guest": 0.47}, "lowest_empty_level": {"over_the_film's_valence_edge_eV": 3.25, "share_on_the_guest": 0.56}, "film's_strain_energy_eV": 4.8}, "hops": [{"top_eV": 2.34, "neighbours_at_the_top_Å": "O 1.98, O 2.03, O 2.18, O 2.25, Hf 2.59, Hf 2.64", "next_site_eV": 1.17, "neighbours_there_Å": "O 1.95, O 2.02, O 2.07, O 2.18, Hf 2.61, Hf 2.63, O 2.66", "guest_moves_Å": 2.6, "film's_largest_move_Å": 0.9, "lesser_sites_passed": 1}, {"top_eV": 3.13, "neighbours_at_the_top_Å": "O 1.90, O 2.12, O 2.14, O 2.41, Hf 2.48, Hf 2.54, Hf 2.63", "next_site_eV": 1.27, "guest_moves_Å": 2.6, "film's_largest_move_Å": 0.9, "lesser_sites_passed": 5}, {"top_eV": 2.95, "next_site_eV": 1.7, "neighbours_there_Å": "O 2.00, O 2.07, O 2.11, O 2.43, Hf 2.53, O 2.60", "guest_moves_Å": 1.8, "film's_largest_move_Å": 1.2, "lesser_sites_passed": 1}, {"top_eV": 2.46, "neighbours_at_the_top_Å": "O 2.02, O 2.13, O 2.18, O 2.33, O 2.56, Hf 2.56, Hf 2.63, Hf 3.45", "next_site_eV": 0.16, "neighbours_there_Å": "O 2.06, O 2.10, O 2.12, O 2.14, Hf 2.64, Hf 2.67", "guest_moves_Å": 1.2, "film's_largest_move_Å": 1.1}, {"top_eV": 2.11, "top_is": "the highest point of a pull or a band, as no saddle converged", "neighbours_at_the_top_Å": "O 2.10, O 2.13, O 2.19, O 2.33, O 2.44, Hf 2.52, O 2.63, Hf 2.74", "next_site_eV": 0.85, "neighbours_there_Å": "O 2.04, O 2.05, O 2.05, O 2.08, Hf 2.59, Hf 2.67", "guest_moves_Å": 1.6, "film's_largest_move_Å": 0.2}, {"top_eV": 3.04, "neighbours_at_the_top_Å": "O 2.09, O 2.12, O 2.13, O 2.28, O 2.49, Hf 2.56, Hf 2.69", "next_site_eV": 1.54, "neighbours_there_Å": "O 2.02, O 2.06, O 2.10, O 2.10, Hf 2.46, Hf 2.55, Hf 2.69", "guest_moves_Å": 2.1, "film's_largest_move_Å": 1.2, "lesser_sites_passed": 2}], "film's_bonds_changed_at_the_end": {"broken": {"Hf–O": 3}, "made": {"Hf–O": 3}}, "lasting_change_in_the_film_eV": 0.0}}, "cell 2": {"search": "13 paths that a learned potential proposed, 257 pulls and 21 bands met 199 sites and 53 converged saddles, in 14,140 force calls, of which the last 5,243 gained little or nothing.", "barrier_eV": {"r²SCAN": 3.55, "r²SCAN+rVV10": 3.56, "PBEsol": 3.21, "HSE06": 3.48, "DD-PBE0": 3.5}, "r²SCAN": {"lowest_site": {"film's_bonds_changed": {"broken": {"Hf–O": 1}, "made": {"Hf–O": 2}}, "neighbours_Å": "O 2.03, O 2.14, O 2.15, O 2.16, Hf 2.44, O 2.54", "guest's_Bader_charge_e": 0.34, "cell's_moment_μB": 0, "highest_filled_level": {"over_the_film's_valence_edge_eV": 1.83, "share_on_the_guest": 0.69}, "film's_strain_energy_eV": 2.25, "atoms_within_3.6_Å_of_the_guest_xyz": "O 0.20 2.02 -0.16; O -0.98 0.21 -1.89; O 0.83 -0.13 1.97; O -0.52 -2.09 -0.17; Hf -2.23 -0.81 -0.55; O 2.48 -0.03 -0.55; Hf 0.21 -2.11 1.76; Hf -1.53 2.07 1.05; O 1.37 1.27 -2.44; Hf 2.45 2.07 -0.78; O -3.15 0.47 0.89; Hf -0.66 2.29 -2.32; O 0.57 -1.86 -2.71; O 2.31 -2.22 1.20; Hf 3.09 -0.06 1.51; O -2.29 2.46 -1.00; O 2.61 1.91 1.41"}, "highest_top": {"distance_from_the_lowest_site_Å": 3.5, "film's_bonds_changed_since_then": {"broken": {"Hf–O": 5}, "made": {"Hf–O": 5}}, "neighbours_Å": "O 2.01, O 2.10, O 2.11, O 2.23, Hf 2.70", "guest's_Bader_charge_e": 0.34, "cell's_moment_μB": 0.0, "guest's_Hirshfeld_moment_μB": 0.03, "highest_filled_level": {"over_the_film's_valence_edge_eV": 2.82, "share_on_the_guest": 0.67}, "lowest_empty_level": {"over_the_film's_valence_edge_eV": 4.01, "share_on_the_guest": 0.42}, "film's_strain_energy_eV": 1.85}, "hops": [{"neighbours_there_Å": "O 2.04, O 2.06, O 2.07, O 2.11, Hf 2.54, Hf 2.59, O 2.71", "guest_moves_Å": 3.1, "film's_largest_move_Å": 1.0, "lesser_sites_passed": 2}, {"neighbours_at_the_top_Å": "O 2.01, O 2.10, O 2.11, O 2.23, Hf 2.70", "neighbours_there_Å": "O 2.05, O 2.08, O 2.20, O 2.28, Hf 2.52", "guest_moves_Å": 3.4, "film's_largest_move_Å": 1.1, "lesser_sites_passed": 3}, {"neighbours_at_the_top_Å": "O 2.02, O 2.13, O 2.20, Hf 2.53, O 2.59", "guest_moves_Å": 0.9, "film's_largest_move_Å": 0.5}, {"neighbours_at_the_top_Å": "O 2.03, O 2.16, O 2.22, O 2.41, Hf 2.65", "neighbours_there_Å": "O 2.01, O 2.13, O 2.18, O 2.18, O 2.44, Hf 2.56", "guest_moves_Å": 1.8, "film's_largest_move_Å": 0.8, "lesser_sites_passed": 1}, {"neighbours_there_Å": "O 2.02, O 2.07, O 2.10, O 2.37, O 2.49", "guest_moves_Å": 0.8, "film's_largest_move_Å": 0.9}, {"neighbours_at_the_top_Å": "O 1.97, O 2.07, O 2.25, O 2.41, O 2.44, Hf 2.62", "neighbours_there_Å": "O 1.97, O 2.06, O 2.09, O 2.19, Hf 2.53, Hf 2.61, Hf 2.63, O 2.68", "guest_moves_Å": 2.2, "film's_largest_move_Å": 1.5, "lesser_sites_passed": 4}], "film's_bonds_changed_at_the_end": {"broken": {"Hf–O": 2}, "made": {"Hf–O": 1}}, "lasting_change_in_the_film_eV": 0.0}}, "cell 3": {"search": "13 paths that a learned potential proposed, 427 pulls and 21 bands met 178 sites and 56 converged saddles, in 14,587 force calls, of which the last 5,217 gained little or nothing.", "barrier_eV": {"r²SCAN": 3.29, "r²SCAN+rVV10": 3.31, "PBEsol": 3.14, "HSE06": 3.42, "DD-PBE0": 3.43}, "r²SCAN": {"lowest_site": {"film's_bonds_changed": "none", "neighbours_Å": "O 2.09, O 2.13, O 2.13, O 2.15, Hf 2.61, Hf 2.68, O 2.71", "guest's_Bader_charge_e": 0.25, "cell's_moment_μB": 0, "highest_filled_level": {"over_the_film's_valence_edge_eV": 1.98, "share_on_the_guest": 0.7}, "film's_strain_energy_eV": 1.05, "atoms_within_3.6_Å_of_the_guest_xyz": "O -0.77 0.34 1.92; O -0.88 1.93 -0.17; O 0.40 -2.05 0.41; O 0.31 -0.84 -1.95; Hf -1.46 -1.67 1.36; Hf -1.74 -0.56 -1.96; O 2.07 1.36 1.09; Hf 1.59 -2.30 -1.20; Hf 0.88 2.90 0.59; O -0.85 1.20 -2.74; O -2.28 -2.05 -0.61; Hf 1.16 0.89 -2.83; O 2.16 1.91 -1.40; Hf -2.47 1.65 1.30; O -3.08 -0.34 1.36; Hf 3.38 0.46 -0.20; O 2.78 -0.54 -1.92; O 0.37 -2.09 2.87"}, "highest_top": {"distance_from_the_lowest_site_Å": 9.6, "film's_bonds_changed_since_then": {"broken": {"Hf–O": 2}}, "guest's_Bader_charge_e": 0.2, "cell's_moment_μB": 0, "highest_filled_level": {"over_the_film's_valence_edge_eV": 1.78, "share_on_the_guest": 0.62}, "lowest_empty_level": {"over_the_film's_valence_edge_eV": 3.13, "share_on_the_guest": 0.47}, "film's_strain_energy_eV": 3.88}, "hops": [{"top_eV": 2.36, "neighbours_at_the_top_Å": "O 2.11, O 2.14, O 2.21, O 2.23, Hf 2.58, O 2.66, Hf 2.66", "next_site_eV": 1.48, "neighbours_there_Å": "O 2.12, O 2.14, O 2.16, O 2.18, Hf 2.58, Hf 2.61", "guest_moves_Å": 5.3, "film's_largest_move_Å": 0.4, "lesser_sites_passed": 5}, {"top_eV": 2.21, "neighbours_at_the_top_Å": "O 2.05, O 2.06, O 2.21, Hf 2.63", "next_site_eV": 0.88, "neighbours_there_Å": "O 2.08, O 2.15, O 2.16, O 2.21, Hf 2.46, O 2.62, Hf 2.74", "guest_moves_Å": 2.3, "film's_largest_move_Å": 0.7, "lesser_sites_passed": 3}, {"top_eV": 2.04, "neighbours_at_the_top_Å": "O 2.08, O 2.10, O 2.20, O 2.47, O 2.61", "next_site_eV": 1.05, "guest_moves_Å": 1.3, "film's_largest_move_Å": 0.8, "lesser_sites_passed": 1}, {"top_eV": 3.12, "top_is": "the highest point of a pull or a band, as no saddle converged", "neighbours_at_the_top_Å": "O 2.06, O 2.09, O 2.09, O 2.29, Hf 2.49, Hf 2.62, Hf 2.67, Hf 2.69", "next_site_eV": 1.05, "neighbours_there_Å": "O 2.06, O 2.10, O 2.10, O 2.22, Hf 2.57, O 2.71", "guest_moves_Å": 3.4, "film's_largest_move_Å": 0.5, "lesser_sites_passed": 6}, {"top_eV": 1.87, "neighbours_at_the_top_Å": "O 2.08, O 2.10, O 2.15, O 2.22, Hf 2.57", "next_site_eV": 0.9, "neighbours_there_Å": "O 2.05, O 2.15, O 2.16, O 2.16, O 2.53, Hf 2.53, Hf 2.59", "guest_moves_Å": 1.5, "film's_largest_move_Å": 0.6}, {"top_eV": 3.29, "next_site_eV": 1.95, "neighbours_there_Å": "O 1.95, O 2.02, O 2.13, O 2.49, Hf 2.57, Hf 2.66", "guest_moves_Å": 2.5, "film's_largest_move_Å": 2.0, "lesser_sites_passed": 3}], "film's_bonds_changed_at_the_end": {"broken": {"Hf–O": 3}, "made": {"Hf–O": 2}}, "lasting_change_in_the_film_eV": 2.46}}, "cell 4": {"search": "15 paths that a learned potential proposed, 337 pulls and 35 bands met 234 sites and 79 converged saddles, in 17,854 force calls, of which the last 2,843 gained little or nothing.", "barrier_eV": {"r²SCAN": 2.7, "r²SCAN+rVV10": 2.71, "PBEsol": 2.54, "HSE06": 2.66, "DD-PBE0": 2.67}, "r²SCAN": {"lowest_site": {"film's_bonds_changed": {"broken": {"Hf–O": 3}, "made": {"Hf–O": 2}}, "neighbours_Å": "O 1.99, O 2.06, O 2.09, O 2.12, Hf 2.58, Hf 2.68", "guest's_Bader_charge_e": 0.27, "cell's_moment_μB": 0, "highest_filled_level": {"over_the_film's_valence_edge_eV": 2.02, "share_on_the_guest": 0.66}, "film's_strain_energy_eV": 1.53, "atoms_within_3.6_Å_of_the_guest_xyz": "O 0.93 -1.42 -1.04; O 1.78 0.89 0.52; O -1.75 -1.06 -0.39; O -0.57 1.71 1.13; Hf -2.05 0.07 1.56; Hf 0.86 0.72 2.43; Hf 0.82 2.56 -0.33; Hf 2.60 -1.04 0.17; O -0.87 1.05 -2.46; Hf -2.58 0.19 -1.87; O 2.28 -0.91 2.26; O 1.63 2.05 -2.13; O -0.87 0.13 3.26; O -3.29 0.93 -0.01; O -2.06 -2.10 2.00"}, "highest_top": {"distance_from_the_lowest_site_Å": 7.4, "film's_bonds_changed_since_then": {"broken": {"Hf–O": 2}, "made": {"Hf–O": 3}}, "neighbours_Å": "O 2.04, O 2.16, O 2.23, O 2.40, O 2.58, O 2.59, Hf 2.62, Hf 2.68", "guest's_Bader_charge_e": 0.27, "cell's_moment_μB": 0, "highest_filled_level": {"over_the_film's_valence_edge_eV": 2.37, "share_on_the_guest": 0.64}, "lowest_empty_level": {"over_the_film's_valence_edge_eV": 3.72, "share_on_the_guest": 0.58}, "film's_strain_energy_eV": 1.54}, "hops": [{"top_eV": 2.34, "neighbours_at_the_top_Å": "O 1.99, O 2.04, O 2.12, O 2.18, Hf 2.60", "next_site_eV": 0.95, "neighbours_there_Å": "O 2.00, O 2.00, O 2.12, O 2.13, O 2.46, Hf 2.63", "guest_moves_Å": 1.7, "film's_largest_move_Å": 0.9, "lesser_sites_passed": 3}, {"top_eV": 2.25, "top_is": "the highest point of a pull or a band, as no saddle converged", "neighbours_at_the_top_Å": "O 2.11, O 2.12, O 2.26, O 2.51, O 2.70, Hf 2.72, Hf 2.74", "next_site_eV": 0.9, "guest_moves_Å": 6.5, "film's_largest_move_Å": 0.8, "lesser_sites_passed": 13}, {"top_eV": 2.7, "neighbours_at_the_top_Å": "O 2.04, O 2.16, O 2.23, O 2.40, O 2.58, O 2.59, Hf 2.62, Hf 2.68", "next_site_eV": 1.02, "neighbours_there_Å": "O 2.03, O 2.07, O 2.07, O 2.13, Hf 2.42", "guest_moves_Å": 2.2, "film's_largest_move_Å": 0.9, "lesser_sites_passed": 2}, {"top_eV": 2.38, "neighbours_at_the_top_Å": "O 1.99, O 2.07, O 2.29, O 2.42, Hf 2.53", "next_site_eV": 0.79, "neighbours_there_Å": "O 2.05, O 2.06, O 2.20, O 2.30, O 2.50, Hf 2.63", "guest_moves_Å": 2.3, "film's_largest_move_Å": 1.8, "lesser_sites_passed": 2}, {"top_eV": 1.97, "neighbours_at_the_top_Å": "O 2.02, O 2.12, O 2.18, O 2.59, Hf 2.63", "next_site_eV": 0.68, "neighbours_there_Å": "O 2.07, O 2.09, O 2.09, O 2.11, Hf 2.56", "guest_moves_Å": 1.3, "film's_largest_move_Å": 1.5, "lesser_sites_passed": 1}, {"top_eV": 2.18, "top_is": "a site with next to no barrier beside it", "next_site_eV": 2.18, "guest_moves_Å": 1.1, "film's_largest_move_Å": 1.5}], "film's_bonds_changed_at_the_end": {"broken": {"Hf–O": 2}, "made": {"Hf–O": 3}}, "lasting_change_in_the_film_eV": -0.57}}}, "doubts": ["Some of these results are doubtful; see the notes after them."], "notes_on_the_results": {"doubts": ["In cell 3 the guest leaves the film damaged, so a lower way probably exists, which may be a collective one."]}, "run_times": ["further relaxations at one charge, in r²SCAN at the searches' cutoff, in our DFT code, 4 runs (109 atoms): 86 to 98 s each on one H200.", "a stretch of the search for hops, in r²SCAN at the searches' cutoff, in our DFT code, 8 runs (109 atoms): 489 to 1,675 s each on one H200.", "searches for saddles and their ends with a learned potential, and not DFT, 8 runs (109 atoms): 480 to 885 s each on one shared H100.", "saddles from proposed paths, in r²SCAN at the searches' cutoff, in our DFT code, 4 runs (109 atoms): 263 to 426 s each on one H200.", "bands that could complete a lower chain, in r²SCAN at the searches' cutoff, in our DFT code, 4 runs (109 atoms): 25 to 74 s each on one H100.", "single points in r²SCAN, with the search for lower states, in our DFT code, 14 runs (108 to 109 atoms): 121 to 3,454 s each on 8 vCPUs (AMD EPYC, Intel Xeon).", "single points in r²SCAN, then r²SCAN+rVV10, then PBEsol, with the search for lower states, in our DFT code, 10 runs (109 atoms): 463 to 1,807 s each on 8 vCPUs (AMD EPYC).", "single points in HSE06, then DD-PBE0, with the search for lower states, in our DFT code, 10 runs (109 atoms): 38 to 131 s each on one H200.", "relaxations of the film with the guest taken out, in r²SCAN at the searches' cutoff, in our DFT code, 4 runs (108 atoms): 261 to 391 s each on 4 vCPUs (AMD EPYC)."]}